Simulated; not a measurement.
{"material": "amorphous In₅₇Zn₄₃ oxide", "family": "amorphous oxide semiconductors", "design": {"base": "Zn", "second": "In", "second_percent": 57, "third": null, "third_percent": 0, "fourth": null, "fourth_percent": 0}, "nominal_atomic_percent": {"In": 24.95, "O": 56.24, "Zn": 18.82}, "method": "One cell of this glass, which learned potentials quenched from the melt and DFT then relaxed. One cell's values scatter about the glass's. Springs kept the hot anions from pairing. So fast a quench leaves more disorder than a real glass has, and the composition may really crystallise or unmix. VASP then calculated the cells in r²SCAN+rVV10 at one k-point, without spin. A cell counts as relaxed if no force is over 0.15 eV/Å. A learned potential proposes how the ions follow a strain or a field, and directions in which it slides are pinned. That can leave one cell's modulus a fifth too high. The moduli are Voigt's averages, an upper bound. Neighbours are counted within 1.32 times the cation's usual distance to its three nearest anions, and their means are over the cations. The mean bond length averages each kind of bond's median. The formation energy is from the elements' crystals and molecules, whose runs had their own cutoff and k-meshes, with no correction. The electrons' responses are plain r²SCAN's. ε∞ is from our DFT code, by perturbation theory on a 3×3×3 mesh, with the cells as VASP had relaxed them. The ions' part of κ is VASP's, with Born charges from a finite field at one k-point. The spectrum is VASP's, of independent electrons on a 3×3×3 mesh, with the empty bands raised by HSE06's shift. Tauc's line is fitted where α is 30,000 to 200,000 per cm, and no gap is given where it ends well below the cells' lowest transitions. The index is at 633 nm, from our DFT code's ε∞, with that spectrum's dispersion.", "check_against_measurements": {"summary": "Against measurements on dense films and bulk glasses of oxides and oxynitrides, this method's mean error, and its root-mean-square error in a change, were: density 1% low and 5% (45 cases); Young's modulus 18% low and 21% (29 cases); index 1% high and 3% (34 cases); dielectric constant κ 3% low and 37% (76 cases); Tauc gap 13% low and 23% (31 cases, and 1 with no value). Over amorphous materials of all sorts, they were 1% high and 2% for 50 bond lengths, and 1% high and 13% for 53 coordination numbers. No formation energy or thermal conductivity was compared. Those cases had ε∞ from VASP's finite field at one k-point, so the index and κ with our DFT code's ε∞ haven't been compared with measurements.", "properties": {"density": {"bar": "met", "least_change_taken_as_resolved": "12%"}, "Young's modulus": {"bar": "missed, with an error in a change of 21% (23% among films), against a bar of 11% and 64% for predicting no change", "least_change_taken_as_resolved": "26%"}, "refractive index": {"bar": "missed, with an error in a change of 4.1% among films, against a bar of 3.5% and 19% for predicting no change", "least_change_taken_as_resolved": "7%"}, "dielectric constant κ": {"bar": "missed, with an error in a change of 37% (45% among films), against a bar of 15% and 90% for predicting no change", "least_change_taken_as_resolved": "57%"}, "mean bond length": {"bar": "missed, with an error in a change of 2.7% among films, against a bar of 2% and 22% for predicting no change", "least_change_taken_as_resolved": "4%"}, "mean coordination number": {"bar": "missed, with an error in a change of 13% (15% among films), against a bar of 10% and 69% for predicting no change", "least_change_taken_as_resolved": "17%"}}}, "atoms_in_the_cell": {"In": 24, "O": 54, "Zn": 18}, "density_g_per_cm3": 6.274, "youngs_modulus_gpa": 97.649, "mean_coordination": 4.857, "mean_bond_length_angstrom": 2.09, "formation_energy_ev_per_atom": -1.645, "static_dielectric_constant": 14.026, "refractive_index": 2.253, "bulk_modulus_gpa": 101.925, "shear_modulus_gpa": 36.427, "electronic_dielectric_constant": 4.6, "hse06_gap_between_levels_at_gamma_ev": 1.661, "failures": [], "structure_from_the_learned_potential": {"cubic_cell_side_angstrom": 10.88, "positions_angstrom": {"In": [[4.155, 8.253, 1.566], [9.122, 8.424, 4.796], [10.315, 1.018, 5.371], [0.439, 6.223, 4.138], [7.189, 9.917, 6.859], [2.409, 2.939, 3.885], [3.799, 5.902, 10.043], [7.039, 4.085, 0.882], [9.915, 9.035, 8.918], [9.597, 3.771, 9.394], [8.617, 6.277, 6.899], [2.103, 9.085, 9.883], [0.527, 1.225, 9.063], [10.55, 8.637, 1.631], [4.292, 0.862, 9.026], [6.061, 4.44, 8.539], [1.626, 9.948, 3.631], [7.683, 1.144, 9.426], [7.474, 0.612, 4.03], [2.192, 0.658, 6.417], [4.745, 1.822, 1.652], [7.48, 10.05, 1.181], [6.078, 8.408, 9.401], [10.13, 1.426, 1.481]], "O": [[5.475, 7.211, 3.161], [8.58, 0.636, 0.351], [5.535, 1.063, 10.641], [3.983, 5.216, 7.992], [9.935, 5.543, 10.361], [2.081, 9.409, 5.752], [0.309, 0.386, 7.145], [10.378, 4.989, 7.749], [9.353, 1.398, 3.463], [9.343, 6.258, 4.833], [1.03, 7.778, 8.679], [4.923, 2.622, 7.976], [0.661, 4.116, 3.862], [2.827, 2.727, 1.667], [2.808, 10.426, 8.44], [7.415, 7.898, 6.013], [4.418, 7.582, 6.24], [7.94, 9.801, 8.879], [8.797, 10.45, 5.424], [5.445, 4.793, 10.468], [0.09, 6.44, 2.057], [3.555, 9.759, 2.868], [1.525, 6.154, 5.923], [4.02, 7.996, 10.089], [8.425, 8.827, 2.709], [5.658, 3.72, 2.335], [0.188, 8.402, 3.842], [0.316, 10.582, 2.043], [5.395, 9.853, 8.108], [6.174, 8.552, 0.673], [2.44, 2.227, 9.254], [2.064, 2.928, 6.29], [6.188, 9.994, 4.898], [9.912, 8.098, 6.988], [9.004, 3.496, 1.89], [3.583, 6.213, 1.424], [4.206, 1.785, 3.763], [0.092, 2.56, 10.782], [7.584, 3.302, 9.903], [9.259, 8.411, 0.004], [4.174, 0.369, 6.133], [0.332, 10.28, 9.965], [7.492, 4.512, 7.099], [1.806, 8.323, 0.935], [9.781, 3.038, 5.647], [7.237, 6.739, 8.865], [6.274, 0.438, 2.362], [6.82, 2.351, 5.057], [1.864, 5.152, 10.324], [7.188, 1.151, 7.39], [7.858, 5.964, 1.259], [1.364, 1.03, 4.424], [9.488, 1.972, 8.46], [3.937, 4.607, 4.512]], "Zn": [[5.552, 1.662, 6.417], [5.405, 3.324, 4.287], [4.589, 5.424, 2.845], [9.738, 5.18, 1.424], [3.508, 5.928, 6.074], [1.687, 6.325, 1.054], [8.169, 2.746, 6.672], [3.866, 9.286, 6.876], [8.375, 6.755, 10.409], [9.599, 3.436, 3.748], [4.57, 10.77, 4.175], [1.043, 8.006, 6.65], [3.123, 3.469, 7.809], [1.968, 3.227, 0.064], [7.162, 7.371, 2.289], [0.552, 5.985, 9.072], [5.745, 7.952, 4.95], [0.504, 4.152, 6.258]]}}, "structure_relaxed_by_dft": {"cubic_cell_side_angstrom": 10.828, "positions_angstrom": {"In": [[4.131, 8.207, 1.576], [9.084, 8.372, 4.772], [10.252, 1.015, 5.358], [0.439, 6.182, 4.106], [7.151, 9.868, 6.829], [2.402, 2.923, 3.876], [3.768, 5.871, 10.003], [6.994, 4.048, 0.877], [9.886, 9.014, 8.848], [9.579, 3.758, 9.378], [8.568, 6.224, 6.852], [2.103, 9.064, 9.865], [0.529, 1.218, 9.02], [10.497, 8.601, 1.623], [4.297, 0.867, 8.939], [6.046, 4.455, 8.497], [1.625, 9.91, 3.608], [7.642, 1.156, 9.376], [7.441, 0.575, 3.989], [2.17, 0.657, 6.406], [4.718, 1.763, 1.658], [7.486, 9.984, 1.119], [6.042, 8.349, 9.36], [10.098, 1.446, 1.489]], "O": [[5.419, 7.167, 3.144], [8.559, 0.667, 0.339], [5.515, 1.058, 10.578], [3.964, 5.217, 7.957], [9.895, 5.546, 10.323], [2.098, 9.368, 5.707], [0.28, 0.319, 7.124], [10.291, 4.978, 7.722], [9.31, 1.383, 3.453], [9.283, 6.192, 4.781], [1.047, 7.77, 8.634], [4.925, 2.644, 7.933], [0.665, 4.098, 3.765], [2.804, 2.664, 1.671], [2.784, 10.379, 8.407], [7.376, 7.846, 5.995], [4.378, 7.543, 6.212], [7.902, 9.747, 8.849], [8.753, 10.38, 5.405], [5.402, 4.755, 10.434], [0.064, 6.438, 2.046], [3.547, 9.768, 2.814], [1.502, 6.093, 5.903], [3.996, 7.962, 10.042], [8.393, 8.792, 2.706], [5.613, 3.68, 2.321], [0.205, 8.354, 3.855], [0.315, 10.541, 2.04], [5.372, 9.806, 8.085], [6.143, 8.499, 0.676], [2.438, 2.211, 9.196], [2.041, 2.913, 6.27], [6.143, 9.934, 4.882], [9.872, 8.033, 6.945], [8.945, 3.467, 1.873], [3.535, 6.173, 1.413], [4.199, 1.775, 3.776], [0.098, 2.563, 10.726], [7.558, 3.311, 9.833], [9.196, 8.4, 0.0], [4.159, 0.399, 6.162], [0.327, 10.237, 9.952], [7.409, 4.492, 6.992], [1.801, 8.284, 0.953], [9.763, 3.039, 5.629], [7.178, 6.662, 8.813], [6.269, 0.416, 2.312], [6.838, 2.336, 5.01], [1.841, 5.112, 10.249], [7.155, 1.138, 7.349], [7.802, 5.928, 1.258], [1.355, 1.033, 4.415], [9.453, 1.976, 8.398], [3.917, 4.576, 4.498]], "Zn": [[5.547, 1.692, 6.364], [5.418, 3.323, 4.273], [4.554, 5.368, 2.806], [9.681, 5.156, 1.429], [3.488, 5.879, 6.046], [1.641, 6.274, 1.03], [8.151, 2.743, 6.655], [3.84, 9.231, 6.882], [8.323, 6.732, 10.364], [9.541, 3.433, 3.738], [4.525, 10.716, 4.199], [1.059, 7.969, 6.608], [3.115, 3.471, 7.773], [1.979, 3.209, 0.067], [7.116, 7.341, 2.284], [0.544, 5.985, 9.008], [5.716, 7.898, 4.924], [0.507, 4.157, 6.257]]}}, "run_times": ["melt and quench on the learned potential PET-MAD-S 1.6, 2 runs (98 atoms): 2,849 to 3,871 s each on 16 vCPUs (AMD EPYC).", "r²SCAN response to a field in our DFT code, 4 runs (96 to 103 atoms): 30 to 36 s each on one H100."]}